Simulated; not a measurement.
{"formula": "SrCeN2", "space_group": "R-3m", "property": "electric field gradients and quadrupole couplings", "method": {"name": "r²SCAN", "program": "dft", "known_error": "In our tests on 74 crystals, 83 quadrupole couplings of various elements lay typically 10% from the measured ones, and within 25% four times in five, though small ones can be far off."}, "notes": ["The gradients are for atoms at rest. Vzz is the tensor's principal value of largest size. A coupling is the size of eQVzz/h, for the isotope's tabulated quadrupole moment Q (Stone, IAEA, INDC(NDS)-0833, 2021).", "Spin–orbit coupling is left out, which can move the gradients at and beside Ce. In our tests it moved some heavy elements' by next to nothing, and Bi's in Bi₂Se₃ by over half.", "The remaining notes are on the crystal's structure and ground state.", "The gap in r²SCAN is typically 20 to 30% too narrow, by our tests."], "structure": {"cell": {"a": 3.638, "c": 17.948}, "sites": [["Sr", "3a", 0, 0, 0], ["Ce", "3b", 0, 0, 0.5], ["N", "6c", 0, 0, 0.2357]], "relaxed_in": "r²SCAN", "starting_structure": "a measured one from the Crystallography Open Database"}, "values": {"sites": {"Sr": {"Vzz_1e21_V_per_m2": -6.22, "asymmetry": 0.0, "isotope": "87Sr", "quadrupole_coupling_size_MHz": 45.8, "highest_NQR_line_MHz": 7.64}, "Ce": {"Vzz_1e21_V_per_m2": 17.2, "asymmetry": 0.0}, "N": {"Vzz_1e21_V_per_m2": 0.86, "asymmetry": 0.0, "Vzz_axis": "along c", "isotope": "14N", "quadrupole_coupling_size_MHz": 0.425, "highest_NQR_line_MHz": 0.319}}}, "ground_state": {"method": "r²SCAN", "program": "dft", "energy_above_hull_meV_per_atom": 0, "magnetic_order": "none"}, "notes_on_the_results": {"notes": ["By Löwdin's projections, N's p orbital along the axis of Vzz holds 1.35 electrons, and the two across it 1.37 each on average. These counts move charge from anions to cations, so they compare only between sites with like neighbours, and to about 0.03 electron. In our tests an imbalance of under 0.2 electron followed the gradient poorly."]}, "run_times": {"this_property": ["r²SCAN single point with electric field gradients (4 atoms, 500 k-points): 10 s on 4 vCPUs (AMD EPYC).", "r²SCAN single point (4 atoms, 500 k-points): 8 s on 4 vCPUs (AMD EPYC).", "Together these used 72 vCPU-seconds."]}}